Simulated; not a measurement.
{"formula": "CsC2O2", "space_group": "C2/m", "property": "relaxed structure and formation energy", "method": {"name": "r²SCAN", "program": "dft", "known_error": "On oxides and halides in our tests, it missed measured formation enthalpies by 0.07 eV per atom and volumes by 1% on average. Its competing phases and elements may have used any of our builds. Put on one zero, their energies agreed within 0.13 meV per atom in nine of ten, but about one magnetic run in fifty ended in another state."}, "notes": ["A learned potential took the relaxation's first steps, and DFT finished it. No distortion of lower symmetry was looked for, except any that an order of spins or orbitals brings, so the crystal may be unstable against one.", "The hull is built from a list of measured and predicted phases of these elements, in the same method. Most of those were relaxed by a learned potential and then loosely by DFT, which in a few left the potential's cell as it was.", "The formation energy is relative to bcc Cs, graphite and O₂ molecules.", "Our list of phases has no other structure of this formula, so none was compared.", "The gap in r²SCAN is typically 20 to 30% too narrow, by our tests."], "values": {"formation_energy_eV_per_atom": -1.115, "energy_above_hull_meV_per_atom": 239, "cohesive_energy_eV_per_atom": 5.43, "band_gap_eV": 3.06, "gap_is_direct": false, "least_direct_gap_eV": 3.15, "density_g_per_cm3": 3.33, "volume_Å3_per_atom": 18.85, "magnetic_order": "none", "dimensions_of_bonding": 3, "is_polar": false, "nearest_neighbours_Å": {"C–O": 1.25, "Cs–O": 3.05}, "neighbours": {"Cs": "8 O at 3.05 to 3.44 Å [distorted CsO₈ cube]", "C": "1 O at 1.25 Å and 2 C at 1.48 Å", "O": "1 C at 1.25 Å and 4 Cs at 3.05 to 3.44 Å"}, "shortest_distances_of_other_pairs_Å": {"Cs–C": 3.56}, "lowest_mixture_of_other_formulas": [{"formula": "Cs2C2O5", "space_group": "P2_1", "share_of_atoms": 0.45, "formation_energy_eV_per_atom": -1.755, "structure_is_from": "our own calculations"}, {"formula": "Cs2CO3", "space_group": "P2_1/c", "share_of_atoms": 0.3, "formation_energy_eV_per_atom": -1.882, "structure_is_from": "the Materials Project"}, {"formula": "C", "share_of_atoms": 0.25}], "energy_above_that_mixture_meV_per_atom": 239}, "structure": {"cell": {"a": 11.116, "b": 7.018, "c": 4.836, "beta": 92.25}, "sites": [["Cs", "4i", 0.154, 0, 0.2977], ["C", "8j", 0.0476, 0.3948, 0.8975], ["O", "8j", 0.1045, 0.2672, 0.7779]], "relaxed_in": "r²SCAN", "before_relaxation": {"source": "a calculated one from the Materials Project", "space_group": "C2/m", "cell": {"a": 11.528, "b": 7.168, "c": 4.845, "beta": 91.21}, "sites": [["Cs", "4i", 0.1566, 0, 0.3034], ["C", "8j", 0.0483, 0.3966, 0.9012], ["O", "8j", 0.1066, 0.2705, 0.7854]]}}, "notes_on_the_results": {"notes": ["The relaxed crystal is itself among the listed phases, one from the Materials Project, and the Materials Project or the COD lists a sample in its space group.", "No moments survive from a start with parallel spins.", "The band gap is indirect, from a point near k = (0.04, 0.42, −0.48) to the zone-boundary point k = (1, 0, 0). The least direct gap lies at the zone-boundary point k = (0.5, 0.5, 0). Here k is in the reciprocal axes of the conventional cell."]}, "run_times": {"relaxation_and_ground_state": ["r²SCAN single point, 2 runs (10 atoms): 10 s (243 k-points) and 11 s (48 k-points, spin-polarised) on 4 vCPUs (AMD EPYC).", "r²SCAN relaxation (10 atoms, 48 k-points, 6 steps): 10 s on 4 vCPUs (AMD EPYC).", "r²SCAN single point with band energies, 3 runs (10 atoms, 48 k-points): from 6 s (bands at 15 k-points) to 10 s (bands at 66 k-points) on 4 vCPUs (AMD EPYC), summing to 25 s.", "Together these used 3.7 vCPU-minutes."]}}